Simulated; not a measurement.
{"formula": "Ba3In2As4", "space_group": "C2/c", "property": "effective masses", "method": {"name": "r²SCAN+rVV10 without spin–orbit coupling or phonons, as the bare bands' conductivity masses, averaged over each edge's carriers at 300 K", "program": "The DFT code and BoltzTraP2 26.3.1", "known_error": "In our tests against HSE06 with spin–orbit coupling, r²SCAN's mean masses were 8% off for the electrons of 12 semiconductors and 13% off for the holes of nine, which were mostly too light."}, "notes": ["A carrier's mass is the harmonic mean over directions.", "The distance to the next band is the least at one k-point, among the states within 0.1 eV of the edge.", "Spin–orbit coupling on its heavy atoms can change the masses markedly.", "The remaining notes are on the crystal's structure and ground state.", "The gap in r²SCAN+rVV10 is typically 20 to 30% too narrow, by our tests."], "structure": {"cell": {"a": 14.335, "b": 11.154, "c": 7.217, "beta": 90.31}, "sites": [["Ba", "4e", 0, 0.0982, 0.25], ["Ba", "8f", 0.1232, 0.3716, 0.9581], ["In", "8f", 0.204, 0.1231, 0.5835], ["As", "8f", 0.114, 0.3266, 0.472], ["As", "8f", 0.1568, 0.0874, 0.9343]], "relaxed_in": "r²SCAN+rVV10", "starting_structure": "a calculated one from the Open Quantum Materials Database"}, "values": {"electron_mass_mₑ": 0.31, "electron_masses_by_direction_mₑ": {"along b": 0.17, "at 19° from the normal to the ab plane": 0.31, "at 19° from a": 1.5}, "electron_density_of_states_mass_mₑ": 0.35, "effective_density_of_conduction_states_at_300_K_per_cm3": 5.2e+18, "conduction_bottom_at": "Γ", "distance_to_the_next_conduction_band_eV": 0.16, "hole_mass_mₑ": 0.46, "hole_masses_by_direction_mₑ": {"at 7° from the normal to the ab plane": 0.22, "at 7° from a": 0.82, "along b": 1.3}, "hole_density_of_states_mass_mₑ": 0.56, "effective_density_of_valence_states_at_300_K_per_cm3": 1.1e+19, "valence_top_at": "Γ", "distance_to_the_next_valence_band_eV": 0.24}, "ground_state": {"method": "r²SCAN+rVV10", "program": "dft", "energy_above_hull_meV_per_atom": 0, "magnetic_order": "none"}, "run_times": {"this_property": ["r²SCAN+rVV10 single point with band energies, 6 runs (18 atoms, 16 k-points): from 20 s (bands at 30 k-points) to 57 s (bands at 320 k-points) on 16 vCPUs (AMD EPYC), summing to 4.2 min.", "BoltzTraP2, band interpolation and Boltzmann transport (18 atoms, 8 bands, 712 irreducible k-points): 18 s on 4 vCPUs (AMD EPYC).", "Together these used 68 vCPU-minutes."]}}